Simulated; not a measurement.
{"film": "amorphous In–Zn oxide (In:Zn = 2:1)", "defect": "an oxygen vacancy", "method": "Plane-wave PAW DFT in VASP 6.6.1, with the potentials In_d, Ga_d_GW, Zn, O and H, at 450 eV, in a periodic amorphous cell of about 72 metal atoms, made self-consistent at the one k-point (¼, ¼, ¼). Each run begins with a rough one in PBEsol, which in a charged cell gives a BRMIX warning, as it starts from neutral atoms. Every run is a single point at a structure that r²SCAN relaxed in our DFT code, in a cell that a learned potential had quenched. A defect's structure is a minimum from a search about one site. It needn't be the lowest there, nor its charge the stable one. The cell has one defect for about 100 O, and a uniform background cancels any charge. Its O are matched to the perfect film's by the least movement, which also names any vacant site, and a distance from the defect is from the nearest of that site and its H. r²SCAN and LAK are meta-GGAs, and HSE06 is a screened hybrid. A quadrupole coupling, as NMR sees it, is C_Q = eQV_zz/h, where V_zz is the largest principal value in size of the electric field gradient at the nucleus, with the atoms at rest and no spin. η is that tensor's asymmetry, from 0 to 1, and near 1 the sign of C_Q means little. Q is 2.85783 for ²H, −25.58 for ¹⁷O, 772 for ¹¹⁵In, 107 for ⁷¹Ga and 122 for ⁶⁷Zn, in mb (Pyykkö, Mol. Phys. 116, 1328, 2018), the last good to 8%. The cores are frozen, so their polarisation is left out. The atoms described are any H, any hydroxyl's O, the nearest metal to any H on metal and, where electrons are trapped, the nearby metal or pair of metals whose spheres gain most s electrons in r²SCAN. Beside an H, those must also match the metals that hold the electrons in our DFT code. If that leaves no O or no metal, the most changed one is added, which is that within 4 Å whose 1s level the defect moves most, up or down. In, Ga and Zn count as bonded to O within 2.65, 2.35 and 2.5 Å, and to H within 2.45, 2.2 and 2.25, and H to O within 1.3.", "film's_making": "The film is modelled by 8 cubic, periodic and stoichiometric cells of 168 atoms, with no surface and no hydrogen of their own. A learned potential cooled each from a melt, at 30 K/ps from 1,900 to 700 K, at no pressure. Most compositions were cooled more slowly, but those like this one then tend to crystallise. r²SCAN relaxed the cells to zero pressure, though a cube keeps a shear stress of about 1 GPa, and aged them: it put a vacancy (neutral, and +2) or a proton at each O, or a hydride beside each metal atom, relaxed, undid that and relaxed again, and kept any form that was over 0.04 eV lower with no O–O or metal–metal bond. A wider search can still find lower ones. A sputtered or ALD film isn't made so, and its structure may differ.", "known_errors": "Against PySCF's r²SCAN with all electrons in 11 small molecules, the gradients at In, Ga and Zn were on average 10 to 12% too small with the usual potentials, and 2 to 4% with semicore ones, which free the next s and p shells. With either they were about 4% too small at O, and 3% too large at H. In four cells of amorphous InGaZnO₄, semicore potentials raised In's by 10%, Ga's by 9% and Zn's by 4%. No value here is corrected for that. In five defects' cells with the usual potentials, a cutoff of 600 eV or four k-points moved an element's in r²SCAN by under 1% on average. No larger cell was tried, and no second code has repeated a film.", "lab_check": "Against seven measured couplings of Zn, Ga and O in crystalline oxides and hydroxides, r²SCAN's median miss was 20%, which misses our bar of 15%, LAK's 20% and HSE06's 18%. r²SCAN's were 20 to 26% too small at three Ga, 43% at the one Zn, and up to 17% too large at three O. With semicore potentials, which we tried afterwards, its median miss was 18%. We found none at In or H, or in a film.", "series": "Quadrupole couplings: oxygen vacancies in amorphous In–Zn oxide (In:Zn = 2:1)", "cell": {"name": "cell 8, site 113", "atoms_with_no_defect": "In48 Zn24 O96", "side_Å": 13.08, "film's_density_g/cm³": 6.48}, "charge": "+2", "metals_about_the_vacant_site_in_the_perfect_film": "In2Zn", "atoms_within_4_Å_of_the_defect_or_described_below,_by_their_numbers_in_this_cell,_xyz_in_Å": "the vacant site: 0.00 0.00 0.00; O 127: 1.81 -0.48 -0.27; In 44: 0.23 1.34 -1.55; Zn 69: -1.39 -1.64 -1.02; O 118: -0.89 -0.29 -2.34; O 147: 1.12 2.30 0.00; O 163: -0.83 1.29 2.52; In 40: 2.07 -1.34 1.69; Zn 51: 1.71 -2.23 -1.13; O 87: 0.22 -2.05 2.22; In 16: 2.90 1.26 0.22; O 84: -3.01 -1.12 -0.18; O 130: -0.15 -3.07 -1.12; Zn 70: -1.39 2.71 1.42; O 143: 2.62 0.65 2.36; O 136: -2.92 2.09 0.16; Zn 67: -2.81 -1.91 1.55; O 138: 1.37 1.22 -3.33; O 96: -1.01 2.74 -2.55; O 131: 2.12 -3.25 0.48", "about_this_form": ["The film doesn't go back once this defect is undone, so its changes include a lasting rearrangement."], "nuclei": [{"nucleus": "¹⁷O of atom 163", "is": "the most changed O within 4 Å", "neighbours_(and_how_many_O_each_metal_has)": "Zn at 1.88 Å (4 O), Zn at 2.01 Å (5 O), In at 2.12 Å (6 O)", "from_the_defect_Å": 2.95, "in_the_perfect_film": "Zn at 1.90 Å (4 O), In at 2.05 Å (5 O), In at 2.13 Å (5 O), Zn at 2.46 Å (5 O)", "moved_from_there_Å": 1.43, "in_the_perfect_film_in_r²SCAN": {"C_Q_MHz": 3.21, "η": 0.5}, "C_Q_MHz": {"r²SCAN": 4.43, "LAK": 4.1, "HSE06": 4.61}, "η": {"r²SCAN": 0.57, "LAK": 0.6, "HSE06": 0.58}}, {"nucleus": "⁶⁷Zn of atom 69", "is": "the most changed metal within 4 Å", "neighbours": "O at 1.90, 1.90 and 1.96 Å; nearest metal Zn at 2.95 Å", "from_the_defect_Å": 2.38, "in_the_perfect_film": "O at 1.96, 1.96, 2.00 and 2.03 Å; nearest metal Zn at 2.98 Å", "moved_from_there_Å": 0.46, "in_the_perfect_film_in_r²SCAN": {"C_Q_MHz": 11.9, "η": 0.56}, "C_Q_MHz": {"r²SCAN": 47.4, "LAK": 48.3, "HSE06": 47.9}, "η": {"r²SCAN": 0.52, "LAK": 0.51, "HSE06": 0.56}}], "other_atoms_within_4_Å": {"columns": "the atom (and its neighbours), its distance from the defect in Å, C_Q in MHz in the perfect film in r²SCAN, the same here in r²SCAN, LAK and HSE06, and η here in r²SCAN", "rows": ["O 127 (In2Zn, was In3Zn) 1.89 -1.95 3.40 3.02 3.70 0.16", "In 44 (4 O, was 5 O) 2.06 -239 -302 -299 -325 0.26", "O 118 (In3Zn) 2.52 3.02 4.18 3.95 4.41 0.43", "O 147 (In2Zn, was In2Zn2) 2.56 4.20 5.53 5.13 5.79 0.68", "In 40 (5 O, was 6 O) 2.99 -138 -168 -164 -178 0.68", "Zn 51 (4 O) 3.02 30.9 26.6 27.1 27.0 0.49", "O 87 (In3) 3.03 3.11 4.56 4.20 4.82 0.28", "In 16 (5 O, was 4 O) 3.17 -329 -281 -279 -296 0.82", "O 84 (In2Zn2) 3.22 2.41 -1.67 -1.54 -1.78 0.94", "O 130 (In3Zn2, was In2Zn2) 3.27 1.89 1.58 1.52 1.60 0.58", "Zn 70 (4 O) 3.36 21.0 -30.7 -30.9 -32.8 0.12", "O 143 (In4, was In3) 3.58 4.35 -2.18 -2.09 -2.30 0.81", "O 136 (In2Zn2) 3.59 2.39 2.19 1.92 2.38 0.18", "Zn 67 (4 O) 3.73 24.6 29.0 29.5 29.4 0.80", "O 138 (In3) 3.81 3.49 2.81 2.60 3.00 0.83", "O 96 (In3Zn) 3.88 -2.61 1.84 1.67 1.95 0.70", "O 131 (In3Zn) 3.91 -2.44 1.96 1.81 2.06 0.39"]}, "run_times": ["r²SCAN ground state, with core levels and field gradients, in VASP, 2 runs (167 to 168 atoms): 753 to 1,051 s each on 16 vCPUs (AMD EPYC).", "LAK ground state, with core levels and field gradients, in VASP (167 atoms): 1,029 s on 16 vCPUs (Intel Xeon).", "HSE06 ground state, with core levels and field gradients, in VASP (167 atoms): 2,390 s on 16 vCPUs (Intel Xeon)."]}